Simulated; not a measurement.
{"formula": "Co2As2O7", "space_group": "C2/m", "property": "band gap", "method": {"name": "HSE06, without phonons or spin–orbit coupling", "program": "dft", "known_error": "In our tests on 44 magnetic insulators of 3d metals, HSE06 missed the measured gap, mostly an edge of absorption, by 0.7 eV on average, and was usually too wide."}, "notes": ["Whether the gap is direct is judged in the zone of the magnetic cell, which is twice as large as the crystal's primitive cell and folds its bands.", "Excitations within a partly filled d shell can absorb light far below this gap.", "The remaining notes are on the crystal's structure and ground state.", "A real form can lie above another if it is made at high pressure or temperature. DFT can also misrank two forms, as r²SCAN puts rutile above anatase, and hcp Co above bcc.", "r²SCAN+U can choose the wrong magnetic order, or give one to a crystal that really has none."], "caution": "The crystal's structure or ground state is in some doubt; see the notes after the results.", "structure": {"cell": {"a": 6.603, "b": 8.509, "c": 4.791, "beta": 102.37}, "sites": [["Co", "4g", 0, 0.3079, 0], ["As", "4i", 0.235, 0, 0.4045], ["O", "2c", 0, 0, 0.5], ["O", "4i", 0.399, 0, 0.726], ["O", "8j", 0.2371, 0.1649, 0.2132]], "relaxed_in": "r²SCAN+U (U = 2.3 eV on Co)", "starting_structure": "a calculated one from the Materials Project"}, "values": {"band_gap_eV": 3.82, "gap_type": "indirect", "least_direct_gap_eV": 3.85, "sizes_of_the_largest_moments_within_atomic_spheres_μB": {"Co": 2.65}}, "ground_state": {"method": "r²SCAN+U", "program": "dft", "energy_above_hull_meV_per_atom": 22, "band_gap_eV": 2.91, "magnetic_order": "antiferromagnetic"}, "notes_on_the_results": {"notes": ["The remaining notes are on the crystal's structure and ground state.", "Another structure of this formula, a measured one (COD 2104872) in space group P-1, lies 8 meV per atom below the crystal."]}, "run_times": {"this_property": ["HSE06 single point with band energies (22 atoms, 30 k-points, bands at 1 k-point, spin-polarised): 52 s on 16 vCPUs (AMD EPYC)."]}}